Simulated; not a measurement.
{"formula": "HfSe2Cl12", "space_group": "Fdd2", "property": "spin–orbit splittings at the band edges", "method": {"name": "r²SCAN with spin–orbit coupling", "program": "dft", "known_error": "In our tests on 11 semiconductors with no atom heavier than tellurium, r²SCAN's split-off energies were typically 5% under the measured ones (in Carrier and Wei, arXiv:cond-mat/0403409), while its gaps are usually too narrow, and its spin splittings have had only one test against measurement (Sakano et al., arXiv:1205.3005)."}, "notes": ["The bands, and so the gap, were made self-consistent with spin–orbit coupling, with no atom moved.", "Coordinates of k are in the reciprocal axes of the conventional cell.", "The remaining notes are on the crystal's structure and ground state.", "In a crystal of molecules, the gap in r²SCAN+rVV10 was typically 35 to 45% narrower than by G₀W₀ in our tests."], "values": {"r²SCAN_gap_without_the_coupling_eV": 3.22, "r²SCAN_gap_with_the_coupling_eV": 3.15, "valence_top_at": "Γ", "conduction_bottom_at": "near k = (0.65, 0.32, 0.07)", "valence_spin_splitting_meV": 0, "valence_spin_splitting_coefficient_α_eV_Å": "under 0.05", "conduction_spin_splitting_meV": 34, "conduction_spin_splitting_coefficient_α_eV_Å": 0.12}, "structure": {"cell": {"a": 11.572, "b": 12.636, "c": 21.527}, "sites": [["Hf", "8a", 0, 0, 0], ["Se", "16b", 0.0089, 0.2198, 0.5821], ["Cl", "16b", 0.1141, 0.1644, 0.5045], ["Cl", "16b", 0.1184, 0.1595, 0.6569], ["Cl", "16b", 0.1211, 0.1595, 0.9996], ["Cl", "16b", 0.1189, 0.4065, 0.0799], ["Cl", "16b", 0.1204, 0.4188, 0.5814], ["Cl", "16b", 0.1242, 0.1697, 0.1718]], "relaxed_in": "r²SCAN+rVV10", "starting_structure": "a measured one from the Crystallography Open Database"}, "ground_state": {"method": "r²SCAN+rVV10", "program": "dft", "energy_above_hull_meV_per_atom": 0, "magnetic_order": "none"}, "notes_on_the_results": {"notes": ["Without the coupling, neither edge is a threefold level that lies clear of the other bands, so no split-off energy is given.", "Spins at the valence edge: the band's two branches lie within 1 meV of each other. Near Γ they have no splitting that is linear in k, or one with a coefficient under 0.05 eV Å. The fit gives about 0.007, which is too small to be resolved here.", "Spins at the conduction edge: the band's two branches lie 34 meV apart. The edge lies 0.175 Å⁻¹ from the zone-boundary point k = (0.5, 0.5, 0.5), where time reversal makes them meet, and 14 meV lower than the band there. Near that point they part by 2αk, with a linear coefficient α of 0.12 eV Å roughly along [1 −1 −1], 0.06 along [1 1 0], and next to nothing at right angles to both. The spins mix Rashba's pattern with Dresselhaus's. Their component along any one axis makes up at most 83% of their squared length, with each direction of k weighted by its splitting squared. Rashba's pattern makes up 64% of the spins' squared length, with the same weights."]}, "run_times": {"this_property": ["r²SCAN single point (30 atoms, 16 k-points): 38 s on 4 vCPUs (Intel Xeon).", "r²SCAN single point (30 atoms, 63 k-points): 28 s on 16 vCPUs (Intel Xeon).", "r²SCAN single point with band energies, 3 runs (30 atoms, 16 k-points): from 25 s (bands at 30 k-points) to 59 s (bands at 42 k-points) on 16 vCPUs (Intel Xeon), summing to 2.1 min.", "r²SCAN+SOC single point with band energies (30 atoms, 16 k-points, with a search for the band edges over many further k-points): 4.0 min on 16 vCPUs (Intel Xeon).", "Together these used 1.8 vCPU-hours."]}}